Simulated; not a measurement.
{"formula": "ZnSnAsP", "space_group": "Cc", "property": "spin–orbit splittings at the band edges", "method": {"name": "r²SCAN with spin–orbit coupling", "program": "dft", "known_error": "In our tests on 11 semiconductors with no atom heavier than tellurium, r²SCAN's split-off energies were typically 5% under the measured ones (in Carrier and Wei, arXiv:cond-mat/0403409), while its gaps are usually too narrow, and its spin splittings have had only one test against measurement (Sakano et al., arXiv:1205.3005)."}, "notes": ["The bands, and so the gap, were made self-consistent with spin–orbit coupling, with no atom moved.", "Coordinates of k are in the reciprocal axes of the conventional cell."], "structure": {"cell": {"a": 8.142, "b": 8.142, "c": 7.057, "beta": 125.21}, "sites": [["Zn", "4a", 0, 0.1351, 0], ["Sn", "4a", 0.0123, 0.3784, 0.5003], ["As", "4a", 0.1202, 0.1117, 0.7502], ["P", "4a", 0.1429, 0.3656, 0.2503]], "relaxed_in": "r²SCAN", "starting_structure": "a calculated one from the Open Quantum Materials Database"}, "values": {"r²SCAN_gap_without_the_coupling_eV": 0.76, "r²SCAN_gap_with_the_coupling_eV": 0.71, "valence_top_at": "near k = (0, 0.02, 0)", "conduction_bottom_at": "Γ", "valence_split_off_energy_eV": 0.19, "valence_spin_splitting_meV": 15, "valence_spin_splitting_coefficient_α_eV_Å": 0.54, "conduction_spin_splitting_meV": 0, "conduction_spin_splitting_coefficient_α_eV_Å": 0.37}, "ground_state": {"method": "r²SCAN", "program": "dft", "energy_above_hull_meV_per_atom": 2, "magnetic_order": "none"}, "notes_on_the_results": {"notes": ["Without the coupling, the valence edge at Γ has three levels within 89 meV. With it, the second pair of levels there lies 59 meV lower than the first, and the third 232 meV lower. That fits one threefold level which the crystal field has split, with a split-off energy of 192 meV, though the levels' orbitals weren't examined.", "Without the coupling, the conduction edge isn't a threefold level that lies clear of the other bands, so it gets no split-off energy.", "Spins at the valence edge: the band's two branches lie 15 meV apart. The edge lies 0.016 Å⁻¹ from Γ, where time reversal makes them meet, and 2.7 meV higher than the band there. Near Γ they part by 2αk, with a linear coefficient α of 0.54 eV Å along [0 1 0], 0.33 roughly along [1 0 3], and next to nothing at right angles to both. The spins mix Rashba's pattern with Dresselhaus's. Their component along any one axis makes up at most 87% of their squared length, with each direction of k weighted by its splitting squared. By the same measure, Rashba's pattern makes up 71%. But the spin–orbit field that splits the branches keeps less to one axis than the spins do, since they follow it more fully along some axes than along others. The field's share, which is the largest α² over the sum of α² along α's three principal axes, is 72%, and counts as the overall share.", "Spins at the conduction edge: the band's two branches lie within 1 meV of each other. Near Γ they part by 2αk, with a linear coefficient α of 0.37 eV Å roughly across [1 0 0] and next to nothing along it. The spins circle round the point at right angles to k, in Rashba's pattern. Their component along any one axis makes up at most 52% of their squared length, with each direction of k weighted by its splitting squared. By the same measure, Rashba's pattern makes up 98%.", "The remaining notes are on the crystal's structure and ground state.", "At its size, the gap in r²SCAN is typically 20 to 40% too narrow, by our tests, and can be under half the real one."]}, "run_times": {"this_property": ["r²SCAN+SOC single point with band energies (8 atoms, 75 k-points, with a search for the band edges over many further k-points): 33 s on 16 vCPUs (AMD EPYC)."]}}